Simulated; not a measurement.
{"formula": "La4Ir2Te", "space_group": "R-3m", "property": "optical response and colour of a metal", "method": {"name": "r²SCAN+rVV10", "program": "dft", "known_error": "In our tests on 21 metals, its reflectance near 633 nm missed the measured one by 4 percentage points in the median, but by 19 to 28 in copper, TiN and AuAl₂, and in an earlier test by 38 in VN."}, "notes": ["The spectrum is that of independent particles, without local fields or spin–orbit coupling. The free electrons' damping isn't calculated, but taken as 0.1 eV. The transitions between bands are smeared by 0.1 eV, and their lifetimes, which would smooth peaks and dips, are left out.", "A reflectance is a flat surface's at normal incidence, and the colour is that of its mirror reflection in daylight. They and ε are means over polarisations. The film is free-standing and has that mean ε, and the sunlight is AM1.5G. The sphere is far smaller than the wavelength, and a value for a range is a mean over photon energy. The dip is the lowest clear local minimum from 390 to 750 nm, and its place is only rough.", "Local fields would change ε most for light polarised perpendicular to its layers. r²SCAN+rVV10 misplaces the f levels of La, so the transitions from or to them are unreliable.", "The lowest plasmon is taken as the first energy at which ε₁ rises through zero with an ε₂ under 2, or under 5 if that zero is sharp. The strongest peak of energy loss can lie far higher. Over 8 eV ε₁ often grazes zero, so the plasmon can be many eV wide, and another zero could have counted. Its energy hasn't been tested against measurement."], "structure": {"cell": {"a": 4.263, "c": 41.786}, "sites": [["La", "6c", 0, 0, 0.1259], ["La", "6c", 0, 0, 0.2804], ["Ir", "6c", 0, 0, 0.4255], ["Te", "3a", 0, 0, 0]], "relaxed_in": "r²SCAN+rVV10", "starting_structure": "a calculated one from the Alexandria database"}, "values": {"unscreened_plasma_energy_of_free_electrons_eV": 1.47, "least_unscreened_plasma_energy_over_polarisations_eV": 1.1, "polarisation_of_plasmon_and_onset": "across c", "lowest_plasmon_eV": 12.56, "interband_onset_eV": null, "reflectance_percent": {"450 nm": 40, "550 nm": 30, "633 nm": 34, "650 nm": 37}, "permittivity_at_633_nm": {"ε1": 1.7, "ε2": 7.9}, "dip_in_reflectance": {"wavelength_nm": 550, "reflectance_percent": 30}, "interband_ε2": {"0.5 eV": 65, "0.75 eV": 31, "1 eV": 25, "1.25 eV": 24, "1.5 eV": 24, "2 eV": 7.8, "3 eV": 16, "5 eV": 8.5}, "colour_CIELAB": {"L*": 64, "a*": 5, "b*": -10, "C*": 11}, "sunlight_absorbed_by_an_opaque_piece_percent": 52, "daylight_through_a_10_nm_film_percent": 47, "width_of_hyperbolic_range_eV": 0.0, "absorption_of_a_small_sphere_in_water_um2_per_um3": {"400 to 700 nm": 14, "700 to 1350 nm": 6.5}, "mean_interband_ε2_from_800_to_2500_nm": 30}, "ground_state": {"method": "r²SCAN+rVV10", "program": "dft", "energy_above_hull_meV_per_atom": 24, "magnetic_order": "none"}, "notes_on_the_results": {"notes": ["The free electrons' plasma energy is 1.47 eV (1.6 across c and 1.1 along c). The plasmon is given for light polarised across c, where the crystal conducts best. That polarisation's ε₁ first rises through zero at 0.11 eV, but with an ε₂ of 136 that is too damped to count as a plasmon. The lowest zero that is sharp, or has little loss, is the plasmon at 12.56 eV.", "Up to 8 eV, the mean ε₂ of the transitions between bands has a local peak of 16 at 3.1 eV. For light polarised across c, the ε₂ of the transitions between bands is already over 1 at 0.3 eV, the lowest energy that is looked at, so no onset is given. A clear window, in which it stays under 1 just above the plasmon, is looked for only where the plasmon lies under 5 eV.", "Between 0.5 and 5 eV, a small sphere of it in water absorbs with its most prominent peak at 1.86 eV, where its cross-section for each volume is 21 μm² per μm³ and ε is −1.5 + 8.0i for the polarisation that absorbs most. By 5 eV that cross-section has risen further, to 61. The sphere's plasmon needs ε₁ near −3.5 and a small ε₂.", "From 3.53 eV to 4.28 eV, ε₁ is negative for one polarisation and positive for another, and that is the widest of several such stretches. But to count as hyperbolic it has to be larger in size than ε₂ in both, and no such range is 0.05 eV wide. Within that stretch it comes nearest at 3.87 eV, where ε is −2.3 + 12i across c and 2.1 + 12i along c."]}, "run_times": {"this_property": ["r²SCAN+rVV10 single point with independent-particle optics (7 atoms, 338 k-points, 118 empty bands): 30 min on 4 vCPUs (AMD EPYC)."]}}